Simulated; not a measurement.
{"formula": "LiTlMg2Cl6", "space_group": "C2/c", "property": "orbital make-up of the electronic states", "method": {"name": "r²SCAN+rVV10, with Löwdin's projections of the states", "program": "our DFT code", "known_error": "In our tests on 61 crystals, our DFT code and VASP agreed within 0.05 eV on a centre and 1 point on a share nine times in ten, but another choice of orbitals often changes a share by 10 to 60% of itself, and typically moves a centre by 0.1 eV, or by 0.3 for an early metal's d and 0.7 for a metal's p."}, "notes": ["Our DFT code projects the states on free atoms' orbitals, made orthogonal by Löwdin's method, and our own script averages over energy, so counts and shares are approximate.", "A shell's centre is the mean energy of the middle 80% of its filled states, over all its element's atoms, and its marks are the means around their 10% and 90% points. Its count includes its share of the bonds, so a formally empty shell has one too.", "Energies are from the valence-band top, and states are counted down to −17 eV. A shell may have gaps between its marks, so its centre is a mean and needn't be a level. Weight in a distant band can pull a mark far out, and the centre too.", "The shares of the highest filled and the lowest empty state are means over any states that are degenerate with them. Those within 0.3 eV can differ, since a flatter band nearby can outweigh that state.", "The rest of the states lies in shells that aren't named, such as most elements' outer s, or in no orbital, as between the atoms. Most metals' empty p shells aren't projected on, so their neighbours' counts and shares take in part of that weight.", "These states are calculated without spin–orbit coupling, which would split Tl 6p.", "The remaining notes are on the crystal's structure and ground state.", "Without spin–orbit coupling, the gap in r²SCAN+rVV10 of a halide of Tl or Pb is typically about 10% too narrow.", "With spin–orbit coupling a gap in r²SCAN+rVV10 is usually too narrow, so it needn't be nearer the real one than the gap without."], "caution": "The crystal's structure or ground state is in some doubt; see the notes after the results.", "structure": {"cell": {"a": 13.298, "b": 11.953, "c": 7.473, "beta": 112.43}, "sites": [["Li", "4e", 0, 0.179, 0.25], ["Tl", "4e", 0, 0.8416, 0.25], ["Mg", "8f", 0.189, 0.4325, 0.6914], ["Cl", "8f", 0.1227, 0.2707, 0.5177], ["Cl", "8f", 0.1214, 0.0586, 0.1707], ["Cl", "8f", 0.1331, 0.4199, 0.9605]], "relaxed_in": "r²SCAN+rVV10", "starting_structure": "a calculated one from the Alexandria database"}, "values": {"filled_shells": {"Tl 6s": {"electrons_per_atom": 2.0, "centre_eV": -2.8, "lower_mark_eV": -4.4, "upper_mark_eV": -0.2}, "Tl 6p": {"electrons_per_atom": 0.8, "centre_eV": null, "lower_mark_eV": null, "upper_mark_eV": -1.6}, "Cl 3p": {"electrons_per_atom": 5.7, "centre_eV": -2.16, "lower_mark_eV": -3.5, "upper_mark_eV": -1.1}}, "shares_within_0.3_eV_of_the_valence_band_top_percent": {"Cl 3p": 64, "Tl 6s": 34, "the rest": 1}, "shares_within_0.3_eV_of_the_conduction_band_bottom_percent": {"Tl 6p": 71, "Cl 3p": 6, "the rest": 23}, "shares_of_the_highest_filled_state_percent": {"Cl 3p": 65, "Tl 6s": 34, "the rest": 1}, "shares_of_the_lowest_empty_state_percent": {"Tl 6p": 74, "Cl 3p": 5, "the rest": 21}}, "ground_state": {"method": "r²SCAN+rVV10", "program": "our DFT code", "energy_above_hull_meV_per_atom": 111, "magnetic_order": "none"}, "notes_on_the_results": {"notes": ["Part of Tl 6p lies far down, among the s bands, which pull its lower mark down to −14.4 eV, and can pull its centre too, which comes out at −4.95 eV, so neither is given as a value.", "The remaining notes are on the crystal's structure and ground state.", "The crystal's relaxation moved far from the starting structure."]}, "run_times": {"this_property": ["Our DFT code, r²SCAN+rVV10 single point with density of states (20 atoms, 36 k-points, 392-point k-mesh for the density of states): 55 s on 16 vCPUs (Intel Xeon)."]}}